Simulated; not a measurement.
{"formula": "Ta3Cr2Ru", "space_group": "P4/mmm", "property": "plasma frequency and Fermi velocity", "method": {"name": "r²SCAN", "program": "The DFT code and BoltzTraP2 26.3.1", "known_error": "In our tests on 28 metals, its plasma frequencies missed the measured ones by 13% in the median and were mostly too high, most of all in the magnets Fe and FeSn, at 1.7 and 2.6 times the measured."}, "notes": ["BoltzTraP2 interpolated the bands from 1380 irreducible k-points. The sums over the Fermi surface are at 300 K, without spin–orbit coupling. The plasma frequency is Drude's, unscreened. All electrons are taken to have one mean free path λ, which isn't calculated. Correlations that make electrons heavier are left out.", "These are the figures of the magnetic order that is given, and can change much with that order.", "The remaining notes are on the crystal's structure and ground state.", "r²SCAN puts the magnetic metals Cr, Fe and Co too low in energy beside many of their compounds, so one that has been made can seem unstable, most of all where that element is among its competing phases.", "r²SCAN can give a metal moments that are too large, or that the real one lacks, and can choose the wrong order."], "structure": {"cell": {"a": 3.104, "c": 9.363}, "sites": [["Ta", "1a", 0, 0, 0], ["Ta", "2g", 0, 0, 0.3257], ["Cr", "2h", 0.5, 0.5, 0.1666], ["Ru", "1d", 0.5, 0.5, 0.5]], "relaxed_in": "r²SCAN", "starting_structure": "a calculated one from the Alexandria database"}, "values": {"plasma_frequency_eV": 4.84, "rms_fermi_velocity_1e5_m_per_s": 5.57, "resistivity_times_mean_free_path_1e-16_ohm_m2": 12.6, "lowest_plasma_frequency_eV": 4.24, "highest_plasma_frequency_eV": 5.11, "resistivity_times_mean_free_path_along_best_axis_1e-16_ohm_m2": 11.1, "resistivity_times_mean_free_path_along_worst_axis_1e-16_ohm_m2": 17.2, "spin_polarisation_of_current_percent": -21}, "ground_state": {"method": "r²SCAN", "program": "dft", "energy_above_hull_meV_per_atom": 39, "magnetic_order": "ferromagnetic"}, "notes_on_the_results": {"notes": ["The plasma frequency is 5.11 eV in the ab plane and 4.24 along c, with a root mean square of 4.84.", "The resistivity times λ is 11.1 × 10⁻¹⁶ Ω m² in the ab plane and 17.2 along c, with a harmonic mean of 12.6.", "The mean plasma frequency is 3.04 eV for the majority spin and 3.76 eV for the minority spin, which add in squares. In these sums the two spins have 0.12 and 0.31 states per eV and atom, with root-mean-square velocities of 6.70 and 5.08 × 10⁵ m/s. With one relaxation time, the current's spin polarisation is 21%, in favour of the minority spin."]}, "run_times": {"this_property": ["r²SCAN single point with band energies (6 atoms, 968 k-points, bands at 98 k-points, spin-polarised): 29 s on 4 vCPUs (AMD EPYC).", "r²SCAN single point with band energies, 7 runs (6 atoms, 968 k-points, spin-polarised): from 11 s (bands at 216 k-points) to 15 s (bands at 320 k-points) on 16 vCPUs (AMD EPYC), summing to 88 s.", "BoltzTraP2, band interpolation and Boltzmann transport, 4 runs (6 atoms, 13 bands): from 8 s (216 irreducible k-points) to 26 s (1,380 irreducible k-points) on 4 vCPUs (AMD EPYC), summing to 56 s.", "Together these used 29 vCPU-minutes."]}}